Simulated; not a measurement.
{"formula": "Hf2TiNiCu2Al3", "space_group": "Amm2", "property": "orbital make-up of the electronic states", "method": {"name": "r²SCAN, with Löwdin's projections of the states", "program": "our DFT code", "known_error": "In our tests on 61 crystals, our DFT code and VASP agreed within 0.05 eV on a centre and 1 point on a share nine times in ten, but another choice of orbitals often changes a share by 10 to 60% of itself, and typically moves a centre by 0.1 eV, or by 0.3 for an early metal's d and 0.7 for a metal's p."}, "notes": ["Our DFT code projects the states on free atoms' orbitals, made orthogonal by Löwdin's method, and our own script averages over energy, so counts and shares are approximate.", "A shell's centre is the mean energy of the middle 80% of its filled states, over all its element's atoms, and its marks are the means around their 10% and 90% points. Its count includes its share of the bonds, so a formally empty shell has one too.", "Energies are from the Fermi level, and states are counted down to −12 eV, or −17 for Hf 5d, Ti 3d and Al 3p. A shell may have gaps between its marks, so its centre is a mean and needn't be a level. Weight in a distant band can pull a mark far out, and the centre too.", "Densities of states are of both spins, and are converged to about 5%, except beside narrow peaks and in dips. Those at the Fermi level are averaged over about 0.1 eV, so beside a steep edge they take in its tail.", "The rest of the states lies in shells that aren't named, such as most elements' outer s, or in no orbital, as between the atoms. Most metals' empty p shells aren't projected on, so their neighbours' counts and shares take in part of that weight.", "These states are calculated without spin–orbit coupling, which would split Hf 5d."], "values": {"filled_shells": {"Hf 5d": {"electrons_per_atom": 3.2, "centre_eV": -2.23, "lower_mark_eV": -5.3, "upper_mark_eV": -0.4}, "Ti 3d": {"electrons_per_atom": 2.8, "centre_eV": -1.53, "lower_mark_eV": -4.4, "upper_mark_eV": -0.2}, "Ni 3d": {"electrons_per_atom": 8.8, "centre_eV": -2.53, "lower_mark_eV": -3.5, "upper_mark_eV": -1.3}, "Cu 3d": {"electrons_per_atom": 9.6, "centre_eV": -3.73, "lower_mark_eV": -4.4, "upper_mark_eV": -2.8}, "Al 3p": {"electrons_per_atom": 2.6, "centre_eV": -3.19, "lower_mark_eV": -6.7, "upper_mark_eV": -0.6}}, "states_at_the_fermi_level_per_eV_per_atom": 0.42, "mean_states_per_eV_per_atom_in_ranges_from_the_fermi_level": {"−1.5 to 0 eV": 0.73, "−0.3 to 0 eV": 0.51, "0 to 0.3 eV": 0.34, "0 to 1.5 eV": 0.59}, "shares_at_the_fermi_level_percent": {"Hf 5d": 35, "Ti 3d": 28, "Al 3p": 17, "Cu 3d": 8, "Ni 3d": 6, "the rest": 7}, "states_at_the_fermi_level_per_eV_per_atom_of_its_element": {"Hf 5d": 0.65, "Ti 3d": 1.04, "Ni 3d": 0.21, "Cu 3d": 0.14, "Al 3p": 0.21}}, "structure": {"cell": {"a": 3.911, "b": 11.031, "c": 6.408}, "sites": [["Hf", "4d", 0, 0.2062, 0], ["Ti", "2a", 0, 0, 0.3823], ["Ni", "2a", 0, 0, 0.7832], ["Cu", "4e", 0.5, 0.1636, 0.2938], ["Al", "2b", 0.5, 0, 0.0382], ["Al", "4e", 0.5, 0.1214, 0.6682]], "relaxed_in": "r²SCAN", "starting_structure": "a calculated one from the Open Quantum Materials Database"}, "ground_state": {"method": "r²SCAN", "program": "our DFT code", "energy_above_hull_meV_per_atom": 19, "magnetic_order": "none"}, "notes_on_the_results": {"notes": ["Within 1.5 eV of the Fermi level the density of states, per eV and atom and averaged over about 0.1 eV, is highest (1.05) at +1.00 eV. Within 1.5 eV of the Fermi level it is lowest (0.31) at +0.20 eV."]}, "run_times": {"this_property": ["Our DFT code, r²SCAN single point with density of states (9 atoms, 441 k-points, 2,448-point k-mesh for the density of states): 52 s on 16 vCPUs (AMD EPYC)."]}}